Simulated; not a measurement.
{"formula": "BaRuO5", "space_group": "R-3c", "property": "Mössbauer parameters", "of": {"nucleus": "99Ru"}, "method": {"name": "r²SCAN", "program": "dft", "known_error": "In our tests its isomer shifts missed 11 measured ones by 0.06 mm/s on average, of a range of 1.9."}, "notes": ["The parameters are for atoms at rest. Velocities are for the γ ray of 89.4 keV. The coupling is eQVzz, for the excited level's tabulated quadrupole moment Q of +231 mb (Stone, IAEA, INDC(NDS)-0833, 2021).", "The isomer shift is against Ru metal, from the density at the nucleus by a straight line that is fitted to the measured shifts of 11 sites. Four of those are complex ions, which we calculated in salts of our own choice. We haven't compared this nucleus's calculated couplings with measured ones.", "The remaining notes are on the crystal's structure and ground state.", "The gap in r²SCAN is typically 20 to 30% too narrow, by our tests."], "structure": {"cell": {"a": 9.617, "c": 26.03}, "sites": [["Ba", "6b", 0, 0, 0], ["Ba", "12c", 0, 0, 0.1633], ["Ru", "18e", 0.355, 0, 0.25], ["O", "18e", 0.1723, 0, 0.25], ["O", "36f", 0.0036, 0.4444, 0.3092], ["O", "36f", 0.0843, 0.2016, 0.9173]], "relaxed_in": "r²SCAN", "starting_structure": "a calculated one from the Materials Project"}, "values": {"sites": {"Ru": {"isomer_shift_mm_per_s": 0.96, "quadrupole_coupling_mm_per_s": -1.47, "Vzz_1e21_V_per_m2": -18.9, "asymmetry": 0.01, "Vzz_axis": "at right angles to c (towards a neighbouring O)"}}}, "ground_state": {"method": "r²SCAN", "program": "dft", "energy_above_hull_meV_per_atom": 126, "magnetic_order": "none"}, "notes_on_the_results": {"notes": ["By Löwdin's projections, Ru's d orbitals hold 5.78 electrons, and dxy + dx²−y² − (dxz + dyz)/2 − dz² is +0.04, with z along the axis of Vzz. These counts move charge from anions to cations, so they compare only between sites with like neighbours, and to about 0.03 electron. A positive imbalance makes Vzz more positive, but uneven p orbitals, which aren't counted, often outweigh it."]}, "run_times": {"this_property": ["r²SCAN single point with electric field gradients (42 atoms, 4×4×4 k-mesh): 20 s on 16 vCPUs (AMD EPYC).", "r²SCAN single point (42 atoms, 4×4×4 k-mesh): 25 s on 16 vCPUs (AMD EPYC).", "Together these used 12 vCPU-minutes."]}}